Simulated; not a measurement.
{"formula": "Mn2Au6In", "space_group": "C2/m", "property": "plasma frequency and Fermi velocity", "method": {"name": "r²SCAN", "program": "The DFT code and BoltzTraP2 26.3.1", "known_error": "In our tests on 28 metals, its plasma frequencies missed the measured ones by 13% in the median and were mostly too high, most of all in the magnets Fe and FeSn, at 1.7 and 2.6 times the measured."}, "notes": ["BoltzTraP2 interpolated the bands from 9758 irreducible k-points. The sums over the Fermi surface are at 300 K, without spin–orbit coupling. The plasma frequency is Drude's, unscreened. All electrons are taken to have one mean free path λ, which isn't calculated. Correlations that make electrons heavier are left out.", "These are the figures of the magnetic order that is given, and can change much with that order.", "The remaining notes are on the crystal's structure and ground state.", "r²SCAN can give a metal moments that are too large, or that the real one lacks, and can choose the wrong order."], "caution": "The crystal's structure or ground state is in some doubt; see the notes after the results.", "structure": {"cell": {"a": 4.894, "b": 14.832, "c": 4.983, "beta": 118.77}, "sites": [["Mn", "4g", 0, 0.1665, 0], ["Au", "4i", 0.3279, 0, 0.1673], ["Au", "8j", 0.1613, 0.3289, 0.3233], ["In", "2c", 0, 0, 0.5]], "relaxed_in": "r²SCAN", "starting_structure": "a calculated one from the Alexandria database"}, "values": {"plasma_frequency_eV": 6.25, "rms_fermi_velocity_1e5_m_per_s": 8.66, "resistivity_times_mean_free_path_1e-16_ohm_m2": 12.1, "lowest_plasma_frequency_eV": 5.68, "highest_plasma_frequency_eV": 6.81, "resistivity_times_mean_free_path_along_best_axis_1e-16_ohm_m2": 10.1, "resistivity_times_mean_free_path_along_worst_axis_1e-16_ohm_m2": 14.5, "spin_polarisation_of_current_percent": 44}, "ground_state": {"method": "r²SCAN", "program": "dft", "energy_above_hull_meV_per_atom": 42, "magnetic_order": "ferromagnetic", "kind_of_order_is_decided_in_this_method": false}, "notes_on_the_results": {"notes": ["The plasma frequency is 6.81 eV at 11° from c, 6.22 at 11° from the normal to the bc plane and 5.68 along b, with a root mean square of 6.25.", "The resistivity times λ is 10.1 × 10⁻¹⁶ Ω m² at 13° from the normal to the ab plane, 12.6 at 13° from a and 14.5 along b, with a harmonic mean of 12.1.", "The mean plasma frequency is 5.31 eV for the majority spin and 3.30 eV for the minority spin, which add in squares. In these sums the two spins have 0.14 and 0.21 states per eV and atom, with root-mean-square velocities of 11.6 and 5.89 × 10⁵ m/s. With one relaxation time, the current's spin polarisation is 44%, in favour of the majority spin.", "The remaining notes are on the crystal's structure and ground state.", "The magnetic order is undecided, since the lowest states are too close to rank with confidence."]}, "run_times": {"this_property": ["r²SCAN single point with band energies, 42 runs (9 atoms, 600 k-points, spin-polarised): from 29 s (bands at 154 k-points) to 70 s (bands at 425 k-points) on 16 vCPUs, summing to 28 min.", "BoltzTraP2, band interpolation and Boltzmann transport, 3 runs (9 atoms): from 27 s (12 bands, 154 irreducible k-points) to 29 s (12 bands, 1,086 irreducible k-points) on 4 vCPUs (AMD EPYC), summing to 85 s.", "BoltzTraP2, band interpolation and Boltzmann transport, 2 runs (9 atoms): 47 s (13 bands, 3,650 irreducible k-points) and 4.6 min (12 bands, 9,758 irreducible k-points) on 32 vCPUs.", "Together these used 10 vCPU-hours."]}}